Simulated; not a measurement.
{"series": "Permittivity and gap: rutile TiO₂ with 2 Al for Ti and 1 O vacancy in 16 formula units, in the lowest arrangement found, as a (hkl) film strained 50% of the way to the lattice of MoO₂", "what_changes": "the film's plane", "about": "These values are gathered from the members' own records, and the series may have further members that aren't given here. A pair of members is compared in the methods that have both. The methods disagree on it if two put it in opposite orders, each by more than any stated margin, and it's otherwise too close to tell if one is within that margin. Signs are counted likewise. A percentage is null where the mean size is within the margin. Agreement between methods doesn't show that they're right.", "quantities": [{"quantity": "1000 over the static permittivity normal to the film", "methods_and_checks": ["DFT in VASP at 0 K, in small ordered cells, from structures that the learned potential PET-MAD proposed. Each functional has its own relaxations. A ferroelectric cell's permittivity is that of one frozen domain. So a dopant or strain that makes it more polar can lower it here, and yet raise it at room temperature, by bringing the Curie point nearer. No such permittivity has a check against measurements. Of the checks against measurements that bear on such cells, r²SCAN+rVV10 passed 1 and missed 4, as the members' records say. It missed the check of changes with doping and alloying. A doped cell is one arrangement in one shape of cell, either of which can decide the sign of a change. Undoped rutile TiO₂ is much too soft here. Its permittivity in r²SCAN+rVV10 is about 270 along a and 440 along c, against a measured 90 and 167 at room temperature, and 115 and 251 at 4 K (Samara and Peercy). So it probably turns polar too readily with strain or dopants. In PBEsol even the stress-free crystal distorts, by its vibration at (½, ½, ¼), which the real one doesn't."], "members": [{"member": "(101)", "note": "Its own record lists a doubt."}, {"member": "(110)", "note": "By formal charges, its ions' shifts give a polarisation in µC/cm² of 8.5 in r²SCAN+rVV10, 9.5 in PBEsol and 8.1 in the LDA. Its own record lists a doubt."}]}, {"quantity": "1000 over the mean static permittivity", "methods_and_checks": ["DFT in VASP at 0 K, in small ordered cells, from structures that the learned potential PET-MAD proposed. Each functional has its own relaxations. A ferroelectric cell's permittivity is that of one frozen domain. So a dopant or strain that makes it more polar can lower it here, and yet raise it at room temperature, by bringing the Curie point nearer. No such permittivity has a check against measurements. Of the checks against measurements that bear on such cells, r²SCAN+rVV10 passed 1 and missed 4, as the members' records say. It missed the check of changes with doping and alloying. A doped cell is one arrangement in one shape of cell, either of which can decide the sign of a change. Undoped rutile TiO₂ is much too soft here. Its permittivity in r²SCAN+rVV10 is about 270 along a and 440 along c, against a measured 90 and 167 at room temperature, and 115 and 251 at 4 K (Samara and Peercy). So it probably turns polar too readily with strain or dopants. In PBEsol even the stress-free crystal distorts, by its vibration at (½, ½, ¼), which the real one doesn't."], "members": [{"member": "(101)", "note": "Its own record lists a doubt."}, {"member": "(110)", "note": "By formal charges, its ions' shifts give a polarisation in µC/cm² of 8.5 in r²SCAN+rVV10, 9.5 in PBEsol and 8.1 in the LDA. Its own record lists a doubt."}]}, {"quantity": "the permittivity between fields of ±1 MV/cm normal to the film", "methods_and_checks": ["DFT in VASP at 0 K, in small ordered cells, from structures that the learned potential PET-MAD proposed. Each functional has its own relaxations. Of the checks against measurements that bear on such cells, r²SCAN+rVV10 passed none and missed 1, as the members' records say. A doped cell is one arrangement in one shape of cell, either of which can decide the sign of a change."], "members": [{"member": "(101)", "note": "The field switches it in every functional. Its own record lists a doubt."}, {"member": "(110)", "note": "Its own record lists a doubt."}]}, {"quantity": "the gap, in eV", "methods_and_checks": ["DFT in VASP at 0 K, in small ordered cells, from structures that the learned potential PET-MAD proposed. Each functional has its own relaxations, but for the hybrids and any G₀W₀, which are on the r²SCAN+rVV10 structures. Of the checks against measurements that bear on such cells, HSE06 passed 1 and missed none, as the members' records say. A doped cell is one arrangement in one shape of cell, either of which can decide the sign of a change."], "members": [{"member": "(101)", "note": "Its own record lists a doubt.", "r²SCAN+rVV10": 2.42, "PBEsol": 2.1, "LDA": 2.02, "HSE06": 3.61, "dielectric-dependent hybrid": 3.46}, {"member": "(110)", "note": "Its own record lists a doubt.", "r²SCAN+rVV10": 2.34, "PBEsol": 2.0, "LDA": 1.94, "HSE06": 3.51, "dielectric-dependent hybrid": 3.35}], "agreement": {"margin": 0.02, "all methods": {"on_each_member's_sign": {"agree": 2, "disagree": 0}, "on_each_pair's_order": {"agree": 1, "disagree": 0}}, "PBEsol against r²SCAN+rVV10": {"on_each_member's_sign": {"agree": 2, "disagree": 0}, "on_each_pair's_order": {"agree": 1, "disagree": 0}, "mean_difference": -0.33, "mean_absolute_difference_as_percent_of_the_mean_size": 13.9, "mean_absolute_difference_in_changes_between_members_as_percent_of_their_mean_size": 25.0}, "LDA against r²SCAN+rVV10": {"on_each_member's_sign": {"agree": 2, "disagree": 0}, "on_each_pair's_order": {"agree": 1, "disagree": 0}, "mean_difference": -0.4, "mean_absolute_difference_as_percent_of_the_mean_size": 16.8, "mean_absolute_difference_in_changes_between_members_as_percent_of_their_mean_size": 0.0}, "HSE06 against r²SCAN+rVV10": {"on_each_member's_sign": {"agree": 2, "disagree": 0}, "on_each_pair's_order": {"agree": 1, "disagree": 0}, "mean_difference": 1.18, "mean_absolute_difference_as_percent_of_the_mean_size": 49.6, "mean_absolute_difference_in_changes_between_members_as_percent_of_their_mean_size": 25.0}, "dielectric-dependent hybrid against r²SCAN+rVV10": {"on_each_member's_sign": {"agree": 2, "disagree": 0}, "on_each_pair's_order": {"agree": 1, "disagree": 0}, "mean_difference": 1.03, "mean_absolute_difference_as_percent_of_the_mean_size": 43.1, "mean_absolute_difference_in_changes_between_members_as_percent_of_their_mean_size": 37.5}}}]}